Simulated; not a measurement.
{"material": "amorphous W₈₀Ni₂₀", "nominal_atomic_percent": {"Ni": 20.0, "W": 80.0}, "how_its_cells_were_made": "The learned potential PET-MAD-S 1.6 cooled 6 melts of about 100 atoms (starting temperature 2800 to 3200 K) at 22 to 25 K/ps, with its pressure corrected to DFT's, to 45% of their starting temperature, and then to 300 K in a few ps. VASP, in r²SCAN at one k-point, without spin, then relaxed each glass's atoms and volume at 0 K. So fast a quench leaves more disorder than a real glass has, and the composition may really crystallise or unmix.", "cell": "Number 6 of 6. One cell's values scatter about the glass's.", "atoms_in_the_cell": {"Ni": 20, "W": 80}, "structure": {"method": "A learned potential's quench, relaxed in r²SCAN by VASP.", "cubic_cell_side_angstrom": 11.485, "positions_angstrom": {"Ni": [[1.51, 0.79, 10.38], [10.05, 3.62, 8.86], [5.37, 1.74, 7.94], [8.81, 9.7, 4.18], [11.43, 2.64, 2.75], [3.74, 0.29, 11.37], [10.9, 4.25, 6.75], [2.54, 7.51, 5.27], [6.3, 7.56, 10.63], [9.45, 10.21, 0.37], [9.04, 8.16, 6.12], [6.95, 3.17, 1.19], [5.22, 6.59, 8.72], [5.84, 2.18, 3.35], [6.02, 2.27, 10.49], [1.9, 8.35, 0.6], [1.12, 0.67, 3.36], [8.38, 10.93, 2.24], [10.5, 7.93, 4.09], [1.76, 5.02, 6.67]], "W": [[1.82, 10.69, 1.22], [1.36, 6.07, 11.17], [5.51, 4.93, 11.02], [8.27, 1.05, 11.48], [10.91, 10.01, 2.5], [11.46, 10.1, 10.76], [7.94, 1.64, 8.4], [3.27, 0.22, 8.17], [1.0, 2.88, 5.16], [8.09, 3.54, 10.35], [7.52, 1.95, 5.66], [9.87, 3.31, 4.59], [9.62, 6.39, 8.0], [9.01, 7.99, 10.47], [3.77, 7.05, 10.75], [6.81, 11.43, 4.28], [3.82, 0.08, 2.9], [4.14, 5.68, 6.66], [0.69, 3.33, 10.81], [3.49, 8.82, 2.84], [10.8, 7.66, 0.91], [4.18, 10.06, 5.08], [10.93, 0.89, 1.03], [4.66, 8.3, 6.85], [0.19, 7.36, 6.54], [7.09, 9.74, 0.04], [3.0, 5.07, 4.2], [3.53, 2.36, 9.85], [7.43, 6.83, 3.76], [1.15, 2.52, 8.24], [8.65, 10.89, 6.58], [1.87, 0.54, 5.83], [6.12, 10.93, 7.2], [3.08, 4.27, 0.55], [4.61, 2.41, 1.11], [1.43, 9.71, 4.21], [3.2, 2.6, 3.59], [5.81, 7.31, 1.5], [9.42, 5.85, 5.34], [6.92, 6.34, 6.57], [8.29, 4.01, 7.04], [8.68, 10.83, 9.36], [10.94, 10.07, 5.73], [2.02, 1.82, 1.18], [4.78, 9.21, 9.28], [0.76, 4.76, 1.93], [4.42, 9.45, 0.42], [6.82, 8.93, 5.5], [2.55, 7.2, 8.27], [1.1, 7.31, 2.87], [6.18, 9.46, 2.87], [0.49, 5.23, 8.74], [5.57, 3.91, 5.4], [0.27, 7.75, 9.61], [10.12, 0.58, 4.23], [5.3, 4.73, 2.62], [8.54, 8.36, 1.94], [7.56, 5.88, 9.4], [8.33, 1.78, 2.75], [2.35, 9.76, 9.86], [7.76, 5.63, 0.95], [7.36, 8.53, 8.27], [3.13, 4.79, 9.16], [10.16, 5.43, 10.89], [0.4, 5.51, 4.64], [9.57, 3.49, 1.16], [10.23, 9.09, 8.13], [3.36, 6.47, 1.84], [5.92, 11.46, 9.84], [0.29, 11.29, 8.29], [7.69, 4.19, 3.59], [10.34, 1.66, 6.88], [4.72, 1.17, 5.52], [4.94, 7.1, 4.37], [5.8, 4.05, 8.35], [1.99, 9.51, 7.1], [9.88, 5.78, 2.61], [3.35, 3.04, 6.74], [10.4, 1.41, 9.95], [6.09, 0.33, 1.32]]}}, "density": {"method": "The volume that VASP's r²SCAN gave after the learned potential's quench.", "known_error": "Against 31 measured amorphous metals it was 3% high on average, and its root-mean-square error in a change was 9%.", "g_per_cm3": 17.4}, "resistivity": {"method": "Calculated by the Kubo–Greenwood formula, in r²SCAN without spin, by our plane-wave PAW DFT code, at 500 eV on a shifted 3×3×3 mesh. The formula's delta function is broadened to a half-width of 0.1 eV at 1/e of its height. The conductivity is averaged over the axes. The structure is VASP's relaxed one, with no thermal motion, so the temperature enters only by the Fermi function. Spin–orbit coupling, localisation beyond the cell, and a real sample's impurities, voids and surfaces are left out.", "known_error": "It narrowly missed our bar on 93 measured amorphous metals with under 40% of Mn, Fe and Co. It was about 10% low on average, and the root-mean-square error of the logarithm was 26% (32% among films), against 53% for one constant. By a split made afterwards, the 71 that are based on transition metals give 21% against 28%, with 83% of clearly different pairs in the right order, where our bar is 85%. All ten that measure over 300 µΩ cm came out at 0.4 to 0.7 of that. Only one of the 93 held nitrogen, and none was a boride or phosphide of an early transition metal.", "cautions": ["Some of these results are doubtful; see the notes after them."], "at_300_k_microohm_cm": 125.0, "at_other_broadenings_microohm_cm": {"0.05 eV": 127.0, "0.2 eV": 128.0, "0.4 eV": 127.0}, "notes_on_the_results": {"cautions": ["In this cell, Bragg reflections are stronger than in most of our glasses, and such partial order can lower the resistivity.", "Among the checked alloys that were calculated at 100 to 200 µΩ cm, one constant did as well as this method (22%), so a small difference from another such alloy may not be real."]}}, "density_of_states": {"method": "Our sums over the same levels, in r²SCAN without spin, by our plane-wave PAW DFT code, each broadened by exp(−x²/s²) with s = 0.15 eV, and counting both spins.", "known_error": "It wasn't checked against measurements. A measured Sommerfeld coefficient is larger than the bare one, by the electrons' coupling to vibrations and spins.", "at_the_fermi_level_per_ev_and_atom": 0.77}, "run_times": ["r²SCAN ground state and Kubo–Greenwood sums in our DFT code (100 atoms): 294 s on 16 vCPUs (AMD EPYC)."]}